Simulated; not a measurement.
{"formula": "EuIn2As2", "space_group": "P6_3/mmc", "property": "magnetic ground state among collinear orders", "method": {"name": "r²SCAN+rVV10", "program": "dft", "known_error": "On compounds whose moments are Eu's in our tests, it told rightly whether a magnet has a net moment or is an antiferromagnet in 40 of 65, gave a net moment to 25 of the 51 antiferromagnets, and gave moments to all 6 that have no magnetic order. Its competing phases and elements may have used one too. Put on one zero, their energies agreed within 0.13 meV per atom in nine of ten, but about one magnetic run in fifty ended in another state."}, "notes": ["The moments are spins alone, and a site's is that within a sphere whose radius is about 0.4 of its atom's shortest bond.", "The polarisation is averaged over about 0.1 eV.", "r²SCAN can make the volume of a compound of divalent Eu 5% too small."], "caution": "Some of these results are doubtful; see the notes after them.", "structure": {"cell": {"a": 4.216, "c": 17.769}, "sites": [["Eu", "2a", 0, 0, 0], ["In", "4f", "1/3", "2/3", 0.1718], ["As", "4f", "1/3", "2/3", 0.6053]], "relaxed_in": "r²SCAN+rVV10", "starting_structure": "a measured one from the Crystallography Open Database"}, "values": {"magnetic_order": "ferromagnetic", "kind_of_order_is_decided_in_this_method": false, "net_moment_μB_per_formula_unit": 7.0, "magnetisation_T": 0.6, "site_moments_μB": {"Eu": 6.85}, "spin_polarisation_at_fermi_level_percent": 85, "list_of_orders": [{"order": "parallel spins", "energy_meV_per_magnetic_atom": 0}, {"order": "spins opposed in none of the Eu–Eu pairs at 4.22 Å and half at 8.88 Å", "energy_meV_per_magnetic_atom": 0.6}, {"order": "spins opposed in none of the Eu–Eu pairs at 4.22 Å and all at 8.88 Å", "energy_meV_per_magnetic_atom": 0.9}, {"order": "spins opposed in 2/3 of the Eu–Eu pairs at 4.22 Å and all at 8.88 Å", "energy_meV_per_magnetic_atom": 10.6}]}, "measured": ["The measured magnetic order is antiferromagnetic, in a broken-helix pattern, at 6 K, by neutron diffraction, on a single crystal (Riberolles et al., Nature Communications, 2021).", "A real order can be non-collinear, or repeat over a longer distance than any of the few arrangements that are calculated.", "Measured: saturation moment per atom 1.4 μB (hexagonal, single crystal, in a saturating field, 5 K, SQUID magnetisation).", "Measured: saturation moment per atom 1.38 μB (single crystal, in a saturating field, 2 K, magnetization isotherm)."], "ground_state": {"method": "r²SCAN+rVV10", "program": "dft", "energy_above_hull_meV_per_atom": 0}, "notes_on_the_results": {"notes": ["By their coarse meshes of k-points, the list's energies can be several meV off.", "The magnetic order is undecided, since the lowest states are too close to rank with confidence. One of them has opposed spins and no net moment, and the values are for another.", "This is the lowest state found from eight collinear starts. The list's distances and energies, per Eu, are from rougher runs with fewer k-points, on the structure relaxed from parallel spins. With the full k-points, and relaxed only where that promised a gain, the best other state of short period lies 0.8 meV per Eu higher. An order that turns over less often, as with two layers up and two down, lies closer to parallel spins, at +0.6 meV per Eu with the full k-points, but isn't counted as the best other state. The list leaves out further states, from +10.6 up.", "It isn't a half-metal: the minority spin has a gap of 0.26 eV, but the Fermi level lies 0.26 eV above it. r²SCAN puts europium's filled 4f states too high, which often closes a gap, and then makes its magnetic order and spin polarisation unreliable. In that functional the crystal's electrons nearly fill whole bands, so the real one may well be a semiconductor.", "r²SCAN+rVV10 can choose the wrong magnetic order in a metal."]}}